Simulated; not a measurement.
{"formula": "Ca6MgZn2", "space_group": "Immm", "property": "Bader charges", "method": {"name": "r²SCAN, with Bader's analysis of the density", "program": "our DFT code", "known_error": "In our tests on over 100 crystals, our DFT code's and VASP's mean charges of an element differed by 0.01 e in the median, and by about 0.3 e at most, in perchlorates, where our DFT code's match a calculation with all the electrons."}, "notes": ["Sites are numbered by element in the order of the structure's list, and are given only where an element's atoms differ by 0.05 e or more.", "A Bader charge is not an oxidation state: in a salt it's usually smaller, and in an alloy it also counts how the atoms share the space.", "Our own script averages the atoms' charges, and gives any maximum of the density on a bond between two like atoms of a non-metal or metalloid to those atoms.", "Electrons between the atoms, as in an electride, count as an atom's unless the density has a maximum there."], "structure": {"cell": {"a": 10.064, "b": 10.52, "c": 11.174}, "sites": [["Ca", "8l", 0, 0.1976, 0.2458], ["Ca", "8m", 0.3093, 0, 0.3303], ["Ca", "8n", 0.285, 0.1847, 0], ["Mg", "2a", 0, 0, 0], ["Mg", "2c", 0.5, 0.5, 0], ["Zn", "4g", 0, 0.3314, 0], ["Zn", "4j", 0.5, 0, 0.1139]], "relaxed_in": "r²SCAN", "starting_structure": "a calculated one from the Alexandria database"}, "values": {"mean_charges_e": {"Ca": 1.14, "Mg": -2.23, "Zn": -2.3}, "charges_of_unlike_sites_e": {"Ca1": 1.03, "Ca2": 1.18, "Ca3": 1.21, "Mg1": -1.48, "Mg2": -2.99, "Zn1": -2.51, "Zn2": -2.09}, "mean_basin_volumes_Å3": {"Ca": 20.9, "Mg": 67.1, "Zn": 51.8}}, "ground_state": {"method": "r²SCAN", "program": "our DFT code", "energy_above_hull_meV_per_atom": 9, "magnetic_order": "none"}, "run_times": {"this_property": ["Our DFT code, r²SCAN single point with Bader charges (18 atoms, 192 k-points): 13 s on 16 vCPUs (AMD EPYC)."]}}